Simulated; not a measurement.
{"molecule": "Zn(OH)(hfac)", "what": "The cross section and rate for the ionisation of (hexafluoroacetylacetonato)(hydroxo)zinc by electrons, with its polarisability, in the gas", "formula": "C5H2F6O3Zn", "ligands": {"OH": "hydroxo", "hfac": "hexafluoroacetylacetonato"}, "about": "Each species is calculated as one molecule in vacuum, in its lowest form found. Molecules are chosen to fill series, and some have never been made.", "series": ["The ions of M(OH)(hfac), in the gas", "The ions of Zn(hfac)X, in the gas", "The ions of Zn(OH)X, in the gas"], "method": {"structure": "The lowest form found of the neutral, a singlet, from starts that the learned potential OrbMol-v2 proposed. It was relaxed in ωB97X-D3(BJ), in PySCF.", "cross_section": "The binary-encounter-Bethe (BEB) model of Kim and Rudd (Phys. Rev. A 50, 3954), a formula with no fitted constant, on the binding and kinetic energies of Hartree–Fock orbitals from PySCF 2.15.1. Those are in def2-TZVP. The level with the largest share (98%) of the orbital that ωB97X-D3(BJ)'s ion lacks is moved to ωB97M-V's vertical ionisation energy, as is any that lies above that, and the others keep Hartree–Fock's energies, which are often too deep. The rates depend strongly on those levels, so they're rougher than the peak. It's the total over all the ions that a collision gives, but leaves out excitation followed by autoionisation. Orbitals of like energies are listed together. Atoms beyond Ne have that basis uncontracted, and SBKJC core potentials, after Huo and Kim (Chem. Phys. Lett. 319, 576). Ionisation from those cores is left out.", "on_G₀W₀'s_levels": "The same sum, on ωB97X-D3(BJ)'s orbitals in that basis, with their binding energies from PySCF's G₀W₀ (density-fitted, by analytic continuation), and with no level moved. Each estimates a band of the photoelectron spectrum, without spin–orbit coupling, though beyond about 20 eV a real band often breaks up into satellites. Levels that DFT puts deeper than 40 eV only keep DFT's energies, and are marked so. A level's make-up is Löwdin's, in the free atoms' orbitals.", "dipole_and_polarisability": "ωB97M-V without its VV10 term, in PySCF, with all electrons in x2c-TZVPPall and diffuse functions. The polarisability is the electronic part alone, from the dipole in small static fields."}, "checks_against_measurements": ["On 13 measured peak cross sections of main-group molecules (etchants, CO2 and halides of Si, Ga, Ge and Sn), BEB on Hartree–Fock's levels is off by a mean of 1.54 Å² (20.6%), and it misses the limits that were set beforehand (20% in values, 50% in their differences, and 85% of those with the right sign). Its mean signed error is -9.8%, and its largest is 3.71 Å². Its differences between related molecules are 38% off, and 10 of the 11 that are clearly not zero have the right sign. On those 13, BEB on G₀W₀'s levels is off by 22.7%, and misses the limits too. On 7 more (alcohols, oxides of nitrogen and C2H2), which are too few to judge, the two are off by 12.5% and 20.6%, or 16.1% and 19.5% with a rough value for SiMe4.", "The rates, and the cross sections away from the peak, aren't checked.", "On 240 measured photoelectron bands up to 20 eV, of 50 small closed-shell molecules with no metal (matched in order), G₀W₀ is off by a mean of 0.24 eV (1.6%) and at most 1.0 eV, which passes the limit of 3% that was set beforehand. On 58 measured first bands of closed shells, many with heavy atoms, G₀W₀ is off by a mean of 0.15 eV (1.3%) and at most 0.5 eV, which passes the limit of 3% that was set beforehand. Radicals' aren't checked.", "On 16 measured polarisabilities (of hydrides, halides, three metallocenes and OsO4), ωB97M-V is off by a mean of 0.31 Å³ (3.6%), which passes the limit of 6% that was set beforehand, as do its trends. It had no case like this one, so this counts as unchecked."], "vertical_ionisation_energy_eV": {"ωB97M-V": 10.32, "PBE0-D3(BJ)": 10.0, "r²SCAN-D4": 9.7, "B2GP-PLYP-D3(BJ)": 10.46}, "Hartree–Fock_orbitals_[binding_eV,kinetic_eV,electrons]": [[11.0, 41.4, 2, "moved to the ionisation energy"], [12.4, 62.0, 2], [12.8, 67.6, 2], [13.4, 73.6, 2], [15.0, 63.9, 2], [16.2, 59.0, 2], [16.3, 71.9, 2], [17.1, 60.8, 2], [17.3, 53.2, 2], [17.6, 73.9, 2], [18.4, 94.6, 4], [18.9, 88.9, 8], [19.1, 67.0, 2], [19.3, 93.6, 2], [20.1, 86.8, 8], [21.2, 127.5, 2], [21.7, 75.4, 2], [22.3, 287.6, 6], [22.8, 206.6, 4], [23.2, 78.2, 6], [23.4, 108.0, 2], [24.3, 65.7, 2], [25.4, 73.6, 2], [27.6, 68.6, 2], [28.9, 64.4, 2], [30.7, 49.9, 2], [34.4, 73.9, 2], [39.6, 71.0, 4], [45.2, 105.0, 8], [47.8, 91.1, 4], [106.8, 151.0, 6], [159.0, 79.0, 2], [309.3, 436.0, 6], [314.1, 436.5, 4], [560.1, 794.4, 6], [717.5, 1013.4, 12]], "BEB_cross_section_Å²": {"12 eV": 0.178, "15 eV": 0.788, "20 eV": 2.55, "30 eV": 7.71, "50 eV": 14.1, "70 eV": 17.0, "100 eV": 18.4, "200 eV": 17.1, "500 eV": 11.5, "1000 eV": 7.42}, "its_peak": {"eV": 116, "Å²": 18.5}, "BEB_rate_coefficient_for_Maxwellian_electrons_m³_per_s": {"kT = 2 eV": {"value": 1.3e-16, "with_the_methods'_highest_and_lowest_ionisation_energies": [1.2e-16, 1.7e-16]}, "kT = 3 eV": {"value": 1.3e-15, "with_the_methods'_highest_and_lowest_ionisation_energies": [1.2e-15, 1.5e-15]}, "kT = 5 eV": {"value": 1.1e-14, "with_the_methods'_highest_and_lowest_ionisation_energies": [1.1e-14, 1.2e-14]}, "kT = 10 eV": {"value": 7.6e-14, "with_the_methods'_highest_and_lowest_ionisation_energies": [7.6e-14, 7.9e-14]}}, "on_G₀W₀'s_levels": {"G₀W₀_levels_[binding_eV,kinetic_eV,electrons,make-up]": [[10.5, 58.3, 2, "58% O 2p, 38% C 2p"], [11.1, 55.9, 2, "77% O 2p"], [11.4, 85.1, 2, "76% O 2p"], [11.8, 71.8, 2, "73% O 2p"], [13.1, 70.3, 2, "60% O 2p"], [14.6, 74.8, 2, "55% O 2p, 21% F 2p"], [14.9, 115.3, 2, "46% O 2p"], [15.4, 82.5, 4, "55% F 2p"], [15.7, 88.6, 4, "78% F 2p"], [15.8, 96.3, 2, "99% F 2p"], [16.4, 87.7, 8, "77% F 2p"], [16.8, 146.2, 2, "33% F 2p, 29% Zn 3d"], [17.0, 83.2, 2, "66% F 2p"], [17.3, 123.1, 4, "62% F 2p"], [17.5, 98.3, 4, "82% F 2p"], [17.7, 216.9, 2, "65% Zn 3d"], [17.9, 255.7, 2, "83% Zn 3d"], [17.9, 285.0, 2, "93% Zn 3d"], [18.1, 210.5, 2, "66% Zn 3d, 21% O 2p"], [18.8, 106.7, 2, "39% C 2p, 22% Zn 3d"], [19.2, 99.3, 2, "29% O 2p, 26% F 2p"], [19.4, 79.1, 2, "37% O 2p"], [20.9, 76.4, 8, "70% F 2p"], [21.6, 62.6, 2, "42% F 2p, 35% C 2p"], [22.6, 73.4, 2, "48% F 2p, 21% C 2p"], [24.3, 70.0, 2, "34% F 2p, 22% C 2p"], [25.2, 64.6, 2, "31% C 2p, 26% C 2s"], [26.2, 50.9, 2, "48% C 2s, 31% C 2p"], [29.7, 74.4, 2, "76% O 2s"], [33.4, 71.8, 4, "57% O 2s"], [38.7, 105.4, 8, "81% F 2s"], [40.2, 89.3, 4, "68% F 2s, 21% C 2s", "DFT's"], [91.1, 150.3, 6, "100% Zn 3p", "DFT's"], [138.3, 78.7, 2, "100% Zn 3s", "DFT's"], [282.8, 435.4, 6, "99% C 1s", "DFT's"], [287.3, 435.9, 4, "100% C 1s", "DFT's"], [523.8, 793.8, 6, "100% O 1s", "DFT's"], [675.5, 1012.8, 12, "100% F 1s", "DFT's"]], "BEB_cross_section_Å²": {"12 eV": 0.22, "15 eV": 1.1, "20 eV": 3.89, "30 eV": 10.2, "50 eV": 17.4, "70 eV": 20.4, "100 eV": 21.9, "200 eV": 20.1, "500 eV": 13.5, "1000 eV": 8.67}, "its_peak": {"eV": 112, "Å²": 21.9}, "BEB_rate_coefficient_for_Maxwellian_electrons_m³_per_s": {"kT = 2 eV": 1.8e-16, "kT = 3 eV": 1.8e-15, "kT = 5 eV": 1.5e-14, "kT = 10 eV": 1e-13}, "agreement": "Its first level, at 10.52 eV, is 2% above ωB97M-V's vertical ionisation energy. Its peak is 19% above that on Hartree–Fock's levels, and its rate at kT = 3 eV is 42% above theirs."}, "in_ωB97M-V": {"dipole_moment_D": 1.91, "mean_polarisability_Å³": 14.9}, "atoms_in_ωB97X-D3(BJ)_Å": "Zn 0.000 0.000 0.000; O -1.288 -0.060 1.240; H -1.146 -0.711 1.934; F 4.454 -1.309 -0.173; C 3.745 -1.562 -1.283; F 4.534 -1.332 -2.343; F 3.411 -2.859 -1.286; C 2.469 -0.688 -1.295; O 1.696 -0.928 -0.328; C 2.301 0.250 -2.320; C 1.173 1.079 -2.381; C 1.050 2.092 -3.545; F 2.130 2.089 -4.340; F -0.020 1.790 -4.293; F 0.894 3.329 -3.058; O 0.194 1.117 -1.588; H 3.065 0.339 -3.087", "run_times": ["ωB97X-D3(BJ) relaxations of a neutral species, with its vibrations, and its single points in four functionals and with spin–orbit coupling, and its ions at that structure, its Hartree–Fock orbitals and its dipole in small fields, in PySCF (17 atoms): 1,215 s on 16 vCPUs (AMD EPYC).", "ωB97X-D3(BJ) single points of a neutral and its cation, with the neutral's Hartree–Fock orbitals and G0W0 levels, in PySCF (17 atoms): 972 s on 16 vCPUs (AMD EPYC)."]}